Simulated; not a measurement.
{"formula": "YAsO4", "space_group": "I4_1/amd", "property": "cell", "units": {"volume": "Å³ per atom", "a": "Å", "c": "Å"}, "notes": ["A calculated cell leaves out zero-point and thermal expansion, unless its method names them.", "The starting structure is a calculated one from the Materials Project, with 12 atoms in the primitive cell.", "A method without structure_from relaxed the crystal itself. Its time sums all of its runs on this crystal, with any search of magnetic orders. A method with structure_from starts from that ground state, whose runs its time leaves out, and so does one with relaxed_again_from, which then relaxes the crystal by its own method. Runs on elements and free atoms, which many crystals share, are mostly left out too. Machines differ, so like runs' times can differ severalfold. K-points are counted before symmetry."], "calculated": {"the local density approximation": [{"method": "LDA", "program": "our DFT code", "values": {"volume": 12.64, "a": 6.977, "c": 6.23}, "vCPU_hours": 0.034, "longest_run": "Our DFT code, LDA single point (12 atoms, 256 k-points): 8 s on 4 vCPUs (AMD EPYC)"}], "GGAs": [{"method": "BLYP", "program": "our DFT code", "values": {"volume": 13.85, "a": 7.204, "c": 6.405}, "vCPU_hours": 0.03, "longest_run": "Our DFT code, BLYP relaxation (12 atoms, 4×4×4 k-mesh, 7 steps): 7 s on 4 vCPUs (AMD EPYC)"}, {"method": "PBE", "program": "VASP 6.6.1", "values": {"volume": 13.46, "a": 7.14, "c": 6.337}}, {"method": "PBE", "program": "our DFT code", "values": {"volume": 13.49, "a": 7.145, "c": 6.341}, "vCPU_hours": 0.041, "longest_run": "Our DFT code, PBE single point (12 atoms, 256 k-points): 12 s on 4 vCPUs (AMD EPYC)"}, {"method": "PBEsol", "program": "our DFT code", "values": {"volume": 13.02, "a": 7.056, "c": 6.277}, "vCPU_hours": 0.05, "longest_run": "Our DFT code, PBEsol relaxation (12 atoms, 4×4×4 k-mesh, 7 steps): 19 s on 4 vCPUs (AMD EPYC)"}, {"method": "PBEsol", "program": "VASP 6.6.1", "values": {"volume": 12.99, "a": 7.051, "c": 6.273}}, {"method": "revPBE", "program": "our DFT code", "values": {"volume": 13.79, "a": 7.211, "c": 6.367}, "vCPU_hours": 0.029, "longest_run": "Our DFT code, revPBE relaxation (12 atoms, 4×4×4 k-mesh, 7 steps): 6 s on 4 vCPUs (AMD EPYC)"}, {"method": "RPBE", "program": "our DFT code", "values": {"volume": 13.91, "a": 7.234, "c": 6.378}, "vCPU_hours": 0.029, "longest_run": "Our DFT code, RPBE relaxation (12 atoms, 4×4×4 k-mesh, 7 steps): 6 s on 4 vCPUs (AMD EPYC)"}], "GGAs with dispersion forces": [{"method": "BEEF-vdW", "program": "VASP 6.6.1", "values": {"volume": 13.57, "a": 7.156, "c": 6.36}}, {"method": "optB86b-vdW", "program": "VASP 6.6.1", "values": {"volume": 13.17, "a": 7.073, "c": 6.319}}, {"method": "PBE+D3", "program": "our DFT code", "values": {"volume": 13.22, "a": 7.083, "c": 6.325}, "vCPU_hours": 0.047, "longest_run": "Our DFT code, PBE+D3 single point (12 atoms, 256 k-points): 12 s on 4 vCPUs (AMD EPYC)"}, {"method": "rev-vdW-DF2", "program": "VASP 6.6.1", "values": {"volume": 13.21, "a": 7.08, "c": 6.325}}, {"method": "revPBE+D3", "program": "our DFT code", "values": {"volume": 13.24, "a": 7.08, "c": 6.339}, "vCPU_hours": 0.032, "longest_run": "Our DFT code, revPBE+D3 single point (12 atoms, 4×4×4 k-mesh, spin-polarised): 6 s on 4 vCPUs (AMD EPYC)"}, {"method": "rVV10", "program": "VASP 6.6.1", "values": {"volume": 13.49, "a": 7.119, "c": 6.389}}, {"method": "vdW-DF-cx", "program": "VASP 6.6.1", "values": {"volume": 13.07, "a": 7.058, "c": 6.298}}, {"method": "vdW-DF2", "program": "VASP 6.6.1", "values": {"volume": 14.04, "a": 7.214, "c": 6.473}}, {"method": "vdW-DF3-opt2", "program": "VASP 6.6.1", "values": {"volume": 13.15, "a": 7.068, "c": 6.318}}], "meta-GGAs": [{"method": "LAK", "program": "VASP 6.6.1", "values": {"volume": 13.34, "a": 7.102, "c": 6.347}}, {"method": "MS2", "program": "VASP 6.6.1", "values": {"volume": 13.08, "a": 7.066, "c": 6.289}}, {"method": "revTPSS", "program": "VASP 6.6.1", "values": {"volume": 13.28, "a": 7.105, "c": 6.313}}, {"method": "r²SCAN", "program": "our DFT code", "values": {"volume": 13.1, "a": 7.067, "c": 6.297}, "vCPU_hours": 0.046, "longest_run": "Our DFT code, r²SCAN single point with band energies (12 atoms, 4×4×4 k-mesh, bands at 60 k-points): 12 s on 4 vCPUs (AMD EPYC)"}, {"method": "r²SCAN", "program": "VASP 6.6.1", "values": {"volume": 13.12, "a": 7.07, "c": 6.301}}, {"method": "r²SCAN", "program": "ABINIT 10.8.3", "values": {"volume": 13.11, "a": 7.065, "c": 6.303}}, {"method": "r²SCAN+D3", "program": "our DFT code", "values": {"volume": 13.0, "a": 7.044, "c": 6.287}, "vCPU_hours": 0.051, "longest_run": "Our DFT code, r²SCAN+D3 single point with band energies (12 atoms, 4×4×4 k-mesh, bands at 60 k-points): 11 s on 4 vCPUs (AMD EPYC)"}, {"method": "r²SCAN+D4", "program": "our DFT code", "values": {"volume": 13.01, "a": 7.046, "c": 6.288}, "vCPU_hours": 0.037, "longest_run": "Our DFT code, r²SCAN+D4 single point (12 atoms, 4×4×4 k-mesh, spin-polarised): 7 s on 4 vCPUs (AMD EPYC)"}, {"method": "r²SCAN+rVV10", "program": "our DFT code", "values": {"volume": 12.99, "a": 7.04, "c": 6.289}, "vCPU_hours": 0.043, "longest_run": "Our DFT code, r²SCAN+rVV10 single point (12 atoms, 4×4×4 k-mesh, spin-polarised): 9 s on 4 vCPUs (AMD EPYC)"}, {"method": "SCAN", "program": "VASP 6.6.1", "values": {"volume": 13.05, "a": 7.057, "c": 6.289}}], "hybrid functionals": [{"method": "B3LYP", "program": "our DFT code", "values": {"volume": 13.41, "a": 7.121, "c": 6.345}, "vCPU_hours": 0.18, "longest_run": "Our DFT code, B3LYP relaxation (12 atoms, 3×3×3 k-mesh, 6 steps): 15 s on 16 vCPUs (AMD EPYC)"}, {"method": "HSE06", "program": "our DFT code", "values": {"volume": 13.09, "a": 7.068, "c": 6.287}, "vCPU_hours": 0.21, "longest_run": "Our DFT code, HSE06 single point with band energies (12 atoms, 32 k-points, bands at 2 k-points): 23 s on 16 vCPUs (Intel Xeon)"}, {"method": "HSE06", "program": "VASP 6.6.1", "values": {"volume": 13.04, "a": 7.062, "c": 6.277}}, {"method": "HSE06+D3", "program": "our DFT code", "values": {"volume": 12.81, "a": 7.008, "c": 6.26}, "vCPU_hours": 0.22, "longest_run": "Our DFT code, HSE06+D3 relaxation (12 atoms, 3×3×3 k-mesh, 6 steps): 27 s on 16 vCPUs (AMD EPYC)"}, {"method": "HSEsol", "program": "our DFT code", "values": {"volume": 12.78, "a": 7.009, "c": 6.242}, "vCPU_hours": 0.36, "longest_run": "Our DFT code, HSEsol relaxation (12 atoms, 3×3×3 k-mesh, 5 steps): 42 s on 16 vCPUs (Intel Xeon)"}, {"method": "PBE0", "program": "our DFT code", "values": {"volume": 13.08, "a": 7.067, "c": 6.286}, "vCPU_hours": 0.2, "longest_run": "Our DFT code, PBE0 relaxation (12 atoms, 3×3×3 k-mesh, 5 steps): 20 s on 16 vCPUs (Intel Xeon)"}, {"method": "r²SCAN0", "program": "our DFT code", "values": {"volume": 12.89, "a": 7.027, "c": 6.264}, "vCPU_hours": 0.21, "longest_run": "Our DFT code, r²SCAN0 relaxation (12 atoms, 3×3×3 k-mesh, 6 steps): 19 s on 16 vCPUs (Intel Xeon)"}, {"method": "r²SCANh", "program": "our DFT code", "values": {"volume": 13.02, "a": 7.052, "c": 6.281}, "vCPU_hours": 0.17, "longest_run": "Our DFT code, r²SCANh single point with band energies (12 atoms, 32 k-points, bands at 2 k-points): 14 s on 16 vCPUs (AMD EPYC)"}]}, "without_a_value": [{"methods": ["AM05 in VASP"], "why": "Our set-up doesn't run it."}, {"methods": ["optB88-vdW in VASP"], "why": "Our set-up doesn't run it."}, {"methods": ["r²SCAN-L in VASP"], "why": "Our set-up doesn't run it."}, {"methods": ["OFR2 in VASP"], "why": "Our set-up doesn't run it."}]}